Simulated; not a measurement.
{"formula": "BaGaSnH", "space_group": "P3m1", "property": "point defect", "of": {"defect": "N on Sn's site"}, "method": {"name": "r²SCAN supercell at one k-point, searched from several starting structures in PBEsol, corrected for its size, and set against HSE06's band edges", "program": "VASP 6.6.1, with our DFT code for the band edges and the permittivity, and pydefect 0.10.1 for the correction"}, "notes": ["The remaining notes are on the crystal's structure and ground state.", "With spin–orbit coupling a gap in r²SCAN is usually too narrow, so it needn't be nearer the real one than the gap without."], "caution": "Some of these results are doubtful; see the notes after them.", "structure": {"cell": {"a": 4.561, "c": 5.387}, "sites": [["Ba", "1a", 0, 0, 0], ["Ga", "1b", "1/3", "2/3", 0.4172], ["Sn", "1c", "2/3", "1/3", 0.5419], ["H", "1b", "1/3", "2/3", 0.0985]], "relaxed_in": "r²SCAN", "starting_structure": "a calculated one from the Materials Project"}, "values": {"host_band_gap_eV": 0.82, "stable_charges": [1, 0, -1], "transition_levels": [{"charges": "+1/0", "above_valence_band_eV": 0.51, "below_conduction_band_eV": 0.31}, {"charges": "0/-1", "above_valence_band_eV": 0.53, "below_conduction_band_eV": 0.29}], "formation_energy_with_fermi_level_at_valence_band_top_eV": {"+1": 2.79, "0": 3.31, "-1": 3.84}, "formation_energy_with_fermi_level_in_mid_gap_eV": 3.2, "growth_for_these_energies": {"chemical_potentials_from_elements_at_0_K_eV": {"N": -1.03, "Sn": -0.46}, "in_equilibrium_with": ["N₂ gas at 1000 K and 1 bar", "solid BaGa₄ from the Materials Project", "solid BaSn from the Materials Project", "solid BaGaSn (structure by analogy)"]}, "unpaired_electrons": {"+1": 0, "0": 1, "-1": 0}, "capture_of_a_carrier": {"charge_before": 0, "captures": "hole", "zero_phonon_line_eV": 0.51, "relaxation_energy_eV": 0.1, "mean_phonon_energy_meV": null, "huang_rhys_factor": null, "classical_barrier_to_nonradiative_capture_eV": null, "emission_peak_if_radiative_eV": 0.41, "emission_width_at_300_K_eV": 0.17}}, "ground_state": {"method": "r²SCAN", "program": "our DFT code", "energy_above_hull_meV_per_atom": 0, "magnetic_order": "none"}, "notes_on_the_results": {"notes": ["Charges from +1 to −1 were calculated, in a supercell of 48 atoms whose images lie 10.6 Å apart. There, at one mean-value k-point, away from Γ, VASP relaxed eleven defect structures with PBEsol, and then, with r²SCAN, the best at each charge that the defect held. A relaxation stops, often at its first step in the second functional, once it is predicted to gain under 4 meV more in the first or 8 meV in the second, and that gain is counted. One that runs out of steps may have up to 50 meV left. The size correction (after Kumagai and Oba) uses a static permittivity of 16 to 22 by axis. Across a direct gap of only 0.55 eV that permittivity may be too large, and so the correction too small.", "Aligned by the mean electrostatic potential, HSE06's valence-band top lies 0.12 eV below r²SCAN's, and its conduction-band bottom 0.20 eV above r²SCAN's, whose gap is 0.50 eV with the supercell's settings. These values leave out spin–orbit coupling, which narrows the ground state's gap by 0.13 eV. Unless it is said below, a deep level stays put while those edges move, so its depth changes by that edge's shift.", "At a charge of +1, it has 3 Ga at 2.04 to 2.08 Å and 3 Ba at 3.76 Å, where Sn had 3 Ga at 2.72 Å and 3 Ba at 3.61 Å. At a charge of 0, with one unpaired electron and 43% of the atoms' spin on three Ga, one N and two Sn, it has 3 Ga at 2.06 to 2.09 Å and 2 Ba at 3.78 Å, where Sn had 3 Ga at 2.72 Å and 3 Ba at 3.61 Å (of which 1 Ba is now 3.82 Å away), and lies 0.3 Å off the site. At a charge of −1, it has 3 Ga at 1.97 to 2.12 Å and 1 Ba at 3.19 Å, where Sn had 3 Ga at 2.72 Å and 3 Ba at 3.61 Å (of which 2 Ba are now 4.14 to 4.20 Å away), and lies 0.8 Å off the site, and one Ga atom has moved 1.4 Å towards the defect's site.", "By these energies the crystal can't form from H₂ at 1000 K and 1 bar (−0.71 eV for H), so the growth that needs the least of that gas is taken, whether or not it is the best.", "At a charge of 0 the defect can capture a hole from the valence-band top, which frees 0.51 eV. The atoms then move, by 2.4 amu^½ Å in mass-weighted distance, and give 0.10 eV to phonons, so the emission peaks at 0.41 eV. Of that relaxation, 0.03 eV is the correction for the cell's size, mostly for the ions' polarisation beyond it. The motion and its forces are only those within the cell. They relax too little within the cell for the phonons' energy to be told from noise, but by a classical estimate the band is 0.17 eV wide at half its height at 300 K. As it came, that energy is 43 meV, for a Huang–Rhys factor of 2.4, which is only for information. The two states' parabolas cross 0.42 eV up, which is the classical barrier to capture without light. Any error in HSE06's gap passes into these energies. With so little relaxation the barrier can't be told from noise either. In our tests in GaN, this method's emission peaks were 0.15 to 0.9 eV too low.", "The charge 0 is stable by only 0.01 eV, which is within this method's error, so it may not be stable at all. Only the nearest neighbours are listed, so longer bonds may be left out.", "The remaining notes are on the crystal's structure and ground state.", "At its size, the gap in r²SCAN is typically 20 to 40% too narrow, by our tests, and can be under half the real one."], "on_the_method": {"known_error": "Twenty donors' levels were 0.15 eV from measured ones on average, but the seven deeper than 0.1 eV were 0.4 off and the worst 1.4; formation energies were 0.5 eV off for Schottky and Frenkel pairs, nearly all in halides, and a like calculation of neutral oxygen vacancies was 0.8 eV off."}}, "run_times": {"this_property": ["Our DFT code, r²SCAN single point (4 atoms, 5×5×5 k-mesh): 6 s on 4 vCPUs (Intel Xeon).", "Our DFT code, HSE06 single point (4 atoms, 144 k-points): 18 s on 16 vCPUs (Intel Xeon).", "Our DFT code, r²SCAN single point with band energies (4 atoms, 243 k-points, bands at 4 k-points): 8 s on 4 vCPUs (Intel Xeon).", "Our DFT code, r²SCAN DFPT Γ-point phonons, permittivity and Born charges with their ground state (4 atoms, 448 k-points, 1,183-point k-mesh for the density and further k-points of its own for the field's response): 34 s on 16 vCPUs (AMD EPYC).", "pydefect, finite-size charge corrections, 12 runs: 2 s each on 4 vCPUs (Intel Xeon), summing to 24 s.", "Its runs, timed or not, include those on the perfect crystal, and any on an element, but not those behind its hull of competing phases."]}}